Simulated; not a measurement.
{"material": "amorphous Sc₀.₉Si₀.₁O₁.₅₅ on GaN", "family": "amorphous insulators on GaN and silicon carbide", "design": {"channel": "GaN", "host": "Sc", "guest": "Si", "share": 0.1, "nitrogen": 0}, "what": "one periodic stack of amorphous Sc₀.₉Si₀.₁O₁.₅₅ and GaN(0001), with two interfaces", "formula": "Ga120Sc40H18N120O77Si4", "method": "Quenched from the melt with the learned potential PET-MAD, and partly relaxed in r²SCAN with the channel's inner planes held. The barriers use this stack's line-up, HSE06 edges for the channel, and dielectric-dependent PBE0 edges for the vibrating glass. The channel is two mirrored halves, whose backs are capped with hydrogen and face each other across a gap.", "check_against_measurements": {"summary": "Barriers for holes were compared with 18 photoemission values from three groups, mostly of simple oxides on GaN. A change of insulator within one group's values was 0.63 eV off, against 1.03 eV for predicting no change, but among the metal oxides alone it was hardly better than predicting no change. Barriers for electrons failed the same check (1.6 eV off, no better than no change), and oxynitrides, the interface's own dipole and the other properties are unchecked.", "properties": {"barrier for holes": {"bar": "missed, with an error in a change of 0.63 eV, where 0.5 was allowed and predicting no change gives 1.03", "least_change_taken_as_resolved": "0.65 eV"}}, "failed": {"barrier for electrons": "an error in a change of 1.63 eV, against a bar of 0.50 and 1.60 for predicting no change"}}, "caveats": ["The hybrid's gaps of these glasses can miss those of real films by about 2 eV either way. Silica's is 9.9 eV against a measured 8.9 (Afanas'ev and Stesmans, 2000), and MgO's barriers on GaN are 2.3 eV for holes and 0.1 for electrons, against a measured 1.2 and 2.8 (Supardan and colleagues, 2019)."], "caution": "Some of these results are doubtful; see the notes after them.", "quench_ps": 13.8, "barriers_ev": {"electrons": 1.501, "holes": 1.509}, "r2scan_gap_at_one_k_point_ev": 2.015, "largest_force_left_ev_angstrom": 0.998, "structure_from_learned_potential": {"lattice_angstrom": [[9.567, 5.524, 0.0], [-9.567, 5.524, 0.0], [0.0, 0.0, 46.702]], "sites_fractional": [["Ga", 0.0017, 0.4999, 0.6008], ["Ga", 0.1694, 0.8309, 0.6021], ["Ga", 0.0033, 0.0001, 0.6003], ["Ga", 0.1737, 0.3362, 0.6007], ["Ga", 0.3329, 0.6685, 0.6022], ["Ga", 0.3385, 0.1674, 0.6007], ["Ga", 0.5042, 0.5022, 0.6003], ["Ga", 0.6679, 0.8326, 0.6018], ["Ga", 0.5062, 0.0027, 0.6025], ["Ga", 0.6722, 0.3355, 0.6007], ["Ga", 0.8387, 0.6722, 0.6003], ["Ga", 0.842, 0.168, 0.5996], ["N", 0.1686, 0.6672, 0.5869], ["N", 0.338, 0.9992, 0.5883], ["N", 0.1704, 0.1666, 0.587], ["N", 0.3382, 0.505, 0.5876], ["N", 0.5025, 0.8345, 0.5882], ["N", 0.504, 0.3333, 0.587], ["N", 0.6694, 0.6693, 0.5868], ["N", 0.8351, 0.9976, 0.5873], ["N", 0.6724, 0.1683, 0.5876], ["N", 0.8359, 0.5031, 0.5871], ["N", 0.0061, 0.8355, 0.5869], ["N", 0.0063, 0.3353, 0.5867], ["Ga", 0.1671, 0.667, 0.5454], ["Ga", 0.3339, 0.9994, 0.5459], ["Ga", 0.1672, 0.1666, 0.5452], ["Ga", 0.3339, 0.5012, 0.5455], ["Ga", 0.5002, 0.8333, 0.5459], ["Ga", 0.5005, 0.3332, 0.5452], ["Ga", 0.667, 0.6672, 0.5452], ["Ga", 0.8332, 0.9991, 0.5452], ["Ga", 0.6669, 0.1666, 0.5455], ["Ga", 0.8338, 0.5005, 0.5453], ["Ga", 0.0012, 0.8335, 0.5452], ["Ga", 0.0012, 0.334, 0.5451], ["N", 0.0, 0.5, 0.5315], ["N", 0.1667, 0.8333, 0.5315], ["N", 0.0, 0.0, 0.5315], ["N", 0.1667, 0.3333, 0.5315], ["N", 0.3333, 0.6667, 0.5315], ["N", 0.3333, 0.1667, 0.5315], ["N", 0.5, 0.5, 0.5315], ["N", 0.6667, 0.8333, 0.5315], ["N", 0.5, 0.0, 0.5315], ["N", 0.6667, 0.3333, 0.5315], ["N", 0.8333, 0.6667, 0.5315], ["N", 0.8333, 0.1667, 0.5315], ["Ga", 0.0, 0.5, 0.4896], ["Ga", 0.1667, 0.8333, 0.4896], ["Ga", 0.0, 0.0, 0.4896], ["Ga", 0.1667, 0.3333, 0.4896], ["Ga", 0.3333, 0.6667, 0.4896], ["Ga", 0.3333, 0.1667, 0.4896], ["Ga", 0.5, 0.5, 0.4896], ["Ga", 0.6667, 0.8333, 0.4896], ["Ga", 0.5, 0.0, 0.4896], ["Ga", 0.6667, 0.3333, 0.4896], ["Ga", 0.8333, 0.6667, 0.4896], ["Ga", 0.8333, 0.1667, 0.4896], ["N", 0.1667, 0.6667, 0.4759], ["N", 0.3333, 1.0, 0.4759], ["N", 0.1667, 0.1667, 0.4759], ["N", 0.3333, 0.5, 0.4759], ["N", 0.5, 0.8333, 0.4759], ["N", 0.5, 0.3333, 0.4759], ["N", 0.6667, 0.6667, 0.4759], ["N", 0.8333, 1.0, 0.4759], ["N", 0.6667, 0.1667, 0.4759], ["N", 0.8333, 0.5, 0.4759], ["N", 0.0, 0.8333, 0.4759], ["N", 1.0, 0.3333, 0.4759], ["Ga", 0.1667, 0.6667, 0.4339], ["Ga", 0.3333, 1.0, 0.4339], ["Ga", 0.1667, 0.1667, 0.4339], ["Ga", 0.3333, 0.5, 0.4339], ["Ga", 0.5, 0.8333, 0.4339], ["Ga", 0.5, 0.3333, 0.4339], ["Ga", 0.6667, 0.6667, 0.4339], ["Ga", 0.8333, 1.0, 0.4339], ["Ga", 0.6667, 0.1667, 0.4339], ["Ga", 0.8333, 0.5, 0.4339], ["Ga", 0.0, 0.8333, 0.4339], ["Ga", 1.0, 0.3333, 0.4339], ["N", 0.0, 0.5, 0.4202], ["N", 0.1667, 0.8333, 0.4202], ["N", 0.0, 0.0, 0.4202], ["N", 0.1667, 0.3333, 0.4202], ["N", 0.3333, 0.6667, 0.4202], ["N", 0.3333, 0.1667, 0.4202], ["N", 0.5, 0.5, 0.4202], ["N", 0.6667, 0.8333, 0.4202], ["N", 0.5, 0.0, 0.4202], ["N", 0.6667, 0.3333, 0.4202], ["N", 0.8333, 0.6667, 0.4202], ["N", 0.8333, 0.1667, 0.4202], ["Ga", 0.0, 0.5, 0.3783], ["Ga", 0.1667, 0.8333, 0.3783], ["Ga", 0.0, 0.0, 0.3783], ["Ga", 0.1667, 0.3333, 0.3783], ["Ga", 0.3333, 0.6667, 0.3783], ["Ga", 0.3333, 0.1667, 0.3783], ["Ga", 0.5, 0.5, 0.3783], ["Ga", 0.6667, 0.8333, 0.3783], ["Ga", 0.5, 0.0, 0.3783], ["Ga", 0.6667, 0.3333, 0.3783], ["Ga", 0.8333, 0.6667, 0.3783], ["Ga", 0.8333, 0.1667, 0.3783], ["N", 0.1667, 0.6667, 0.3646], ["N", 0.3333, 1.0, 0.3646], ["N", 0.1667, 0.1667, 0.3646], ["N", 0.3333, 0.5, 0.3646], ["N", 0.5, 0.8333, 0.3646], ["N", 0.5, 0.3333, 0.3646], ["N", 0.6667, 0.6667, 0.3646], ["N", 0.8333, 1.0, 0.3646], ["N", 0.6667, 0.1667, 0.3646], ["N", 0.8333, 0.5, 0.3646], ["N", 0.0, 0.8333, 0.3646], ["N", 1.0, 0.3333, 0.3646], ["H", 0.3333, 1.0, 0.3428], ["H", 0.1667, 0.1667, 0.3428], ["H", 0.3333, 0.5, 0.3428], ["H", 0.5, 0.8333, 0.3428], ["H", 0.6667, 0.6667, 0.3428], ["H", 0.6667, 0.1667, 0.3428], ["H", 0.8333, 0.5, 0.3428], ["H", 0.0, 0.8333, 0.3428], ["H", 1.0, 0.3333, 0.3428], ["Ga", 0.9994, 0.5004, 0.9995], ["Ga", 0.1657, 0.8341, 0.9993], ["Ga", 0.9967, 0.0001, 0.9984], ["Ga", 0.1616, 0.3303, 0.0007], ["Ga", 0.3322, 0.6708, 0.0007], ["Ga", 0.329, 0.1658, 0.0004], ["Ga", 0.499, 0.5004, 0.0031], ["Ga", 0.6648, 0.8383, 0.0011], ["Ga", 0.4973, 0.0021, 0.9984], ["Ga", 0.6664, 0.3345, 0.9999], ["Ga", 0.835, 0.667, 0.0016], ["Ga", 0.8325, 0.1679, 0.9989], ["N", 0.1642, 0.6667, 0.0138], ["N", 0.3317, 0.0012, 0.0137], ["N", 0.1632, 0.1655, 0.0139], ["N", 0.3299, 0.5005, 0.0138], ["N", 0.4981, 0.8363, 0.014], ["N", 0.4976, 0.332, 0.0142], ["N", 0.6664, 0.6701, 0.014], ["N", 0.8323, 0.0018, 0.0138], ["N", 0.6651, 0.1669, 0.0128], ["N", 0.8335, 0.4992, 0.0143], ["N", 0.0004, 0.8362, 0.0134], ["N", 0.9979, 0.3343, 0.0137], ["Ga", 0.166, 0.6666, 0.0554], ["Ga", 0.3334, 0.9999, 0.0553], ["Ga", 0.1661, 0.1661, 0.0555], ["Ga", 0.3323, 0.5, 0.0557], ["Ga", 0.4999, 0.8342, 0.0556], ["Ga", 0.4998, 0.3324, 0.0559], ["Ga", 0.6672, 0.6678, 0.0559], ["Ga", 0.8339, 0.0008, 0.0553], ["Ga", 0.6665, 0.1663, 0.0549], ["Ga", 0.8336, 0.4995, 0.0557], ["Ga", 0.0009, 0.8346, 0.0553], ["Ga", 0.9994, 0.3334, 0.0554], ["N", 0.0, 0.5, 0.0693], ["N", 0.1667, 0.8333, 0.0693], ["N", 0.0, 0.0, 0.0693], ["N", 0.1667, 0.3333, 0.0693], ["N", 0.3333, 0.6667, 0.0693], ["N", 0.3333, 0.1667, 0.0693], ["N", 0.5, 0.5, 0.0693], ["N", 0.6667, 0.8333, 0.0693], ["N", 0.5, 0.0, 0.0693], ["N", 0.6667, 0.3333, 0.0693], ["N", 0.8333, 0.6667, 0.0693], ["N", 0.8333, 0.1667, 0.0693], ["Ga", 0.0, 0.5, 0.1112], ["Ga", 0.1667, 0.8333, 0.1112], ["Ga", 0.0, 0.0, 0.1112], ["Ga", 0.1667, 0.3333, 0.1112], ["Ga", 0.3333, 0.6667, 0.1112], ["Ga", 0.3333, 0.1667, 0.1112], ["Ga", 0.5, 0.5, 0.1112], ["Ga", 0.6667, 0.8333, 0.1112], ["Ga", 0.5, 0.0, 0.1112], ["Ga", 0.6667, 0.3333, 0.1112], ["Ga", 0.8333, 0.6667, 0.1112], ["Ga", 0.8333, 0.1667, 0.1112], ["N", 0.1667, 0.6667, 0.1249], ["N", 0.3333, 1.0, 0.1249], ["N", 0.1667, 0.1667, 0.1249], ["N", 0.3333, 0.5, 0.1249], ["N", 0.5, 0.8333, 0.1249], ["N", 0.5, 0.3333, 0.1249], ["N", 0.6667, 0.6667, 0.1249], ["N", 0.8333, 1.0, 0.1249], ["N", 0.6667, 0.1667, 0.1249], ["N", 0.8333, 0.5, 0.1249], ["N", 0.0, 0.8333, 0.1249], ["N", 1.0, 0.3333, 0.1249], ["Ga", 0.1667, 0.6667, 0.1668], ["Ga", 0.3333, 1.0, 0.1668], ["Ga", 0.1667, 0.1667, 0.1668], ["Ga", 0.3333, 0.5, 0.1668], ["Ga", 0.5, 0.8333, 0.1668], ["Ga", 0.5, 0.3333, 0.1668], ["Ga", 0.6667, 0.6667, 0.1668], ["Ga", 0.8333, 1.0, 0.1668], ["Ga", 0.6667, 0.1667, 0.1668], ["Ga", 0.8333, 0.5, 0.1668], ["Ga", 0.0, 0.8333, 0.1668], ["Ga", 1.0, 0.3333, 0.1668], ["N", 0.0, 0.5, 0.1805], ["N", 0.1667, 0.8333, 0.1805], ["N", 0.0, 0.0, 0.1805], ["N", 0.1667, 0.3333, 0.1805], ["N", 0.3333, 0.6667, 0.1805], ["N", 0.3333, 0.1667, 0.1805], ["N", 0.5, 0.5, 0.1805], ["N", 0.6667, 0.8333, 0.1805], ["N", 0.5, 0.0, 0.1805], ["N", 0.6667, 0.3333, 0.1805], ["N", 0.8333, 0.6667, 0.1805], ["N", 0.8333, 0.1667, 0.1805], ["Ga", 0.0, 0.5, 0.2224], ["Ga", 0.1667, 0.8333, 0.2224], ["Ga", 0.0, 0.0, 0.2224], ["Ga", 0.1667, 0.3333, 0.2224], ["Ga", 0.3333, 0.6667, 0.2224], ["Ga", 0.3333, 0.1667, 0.2224], ["Ga", 0.5, 0.5, 0.2224], ["Ga", 0.6667, 0.8333, 0.2224], ["Ga", 0.5, 0.0, 0.2224], ["Ga", 0.6667, 0.3333, 0.2224], ["Ga", 0.8333, 0.6667, 0.2224], ["Ga", 0.8333, 0.1667, 0.2224], ["N", 0.1667, 0.6667, 0.2362], ["N", 0.3333, 1.0, 0.2362], ["N", 0.1667, 0.1667, 0.2362], ["N", 0.3333, 0.5, 0.2362], ["N", 0.5, 0.8333, 0.2362], ["N", 0.5, 0.3333, 0.2362], ["N", 0.6667, 0.6667, 0.2362], ["N", 0.8333, 1.0, 0.2362], ["N", 0.6667, 0.1667, 0.2362], ["N", 0.8333, 0.5, 0.2362], ["N", 0.0, 0.8333, 0.2362], ["N", 1.0, 0.3333, 0.2362], ["H", 0.3333, 1.0, 0.258], ["H", 0.1667, 0.1667, 0.258], ["H", 0.3333, 0.5, 0.258], ["H", 0.5, 0.8333, 0.258], ["H", 0.6667, 0.6667, 0.258], ["H", 0.6667, 0.1667, 0.258], ["H", 0.8333, 0.5, 0.258], ["H", 0.0, 0.8333, 0.258], ["H", 1.0, 0.3333, 0.258], ["O", 0.1627, 0.8288, 0.6422], ["Si", 0.2919, 0.5355, 0.7085], ["O", 0.9955, 0.6657, 0.9132], ["O", 0.2351, 0.1935, 0.7593], ["O", 0.9993, 0.5007, 0.9591], ["O", 0.5953, 0.2573, 0.864], ["Sc", 0.1378, 0.6434, 0.6636], ["O", 0.335, 0.6714, 0.9607], ["O", 0.4697, 0.939, 0.8265], ["O", 0.9922, 0.0144, 0.9594], ["Sc", 0.0969, 0.0611, 0.7882], ["O", 0.7651, 0.4688, 0.8092], ["Sc", 0.9811, 0.8208, 0.8977], ["O", 0.8272, 0.3398, 0.9129], ["O", 0.081, 0.8744, 0.6978], ["Sc", 0.7993, 0.8722, 0.7697], ["Sc", 0.6859, 0.5072, 0.6594], ["O", 0.662, 0.8294, 0.6429], ["Sc", 0.342, 0.5242, 0.8841], ["Sc", 0.6751, 0.2746, 0.8255], ["Sc", 0.1648, 0.675, 0.9338], ["O", 0.4554, 0.9798, 0.755], ["O", 0.7661, 0.172, 0.8108], ["O", 0.2083, 0.5335, 0.7383], ["O", 0.3293, 0.8358, 0.914], ["O", 0.8618, 0.1732, 0.6394], ["O", 0.1938, 0.3291, 0.6396], ["O", 0.9873, 0.5764, 0.7011], ["O", 0.9063, 0.0124, 0.6946], ["Sc", 0.4774, 0.853, 0.7286], ["O", 0.4972, 0.6586, 0.9115], ["O", 0.1781, 0.8307, 0.9604], ["O", 0.5418, 0.0142, 0.6424], ["O", 0.9945, 0.1684, 0.9139], ["Si", 0.5293, 0.6562, 0.781], ["O", 0.5601, 0.2004, 0.7908], ["Sc", 0.8284, 0.012, 0.9341], ["Sc", 0.2844, 0.3966, 0.8227], ["Sc", 0.6763, 0.6771, 0.9444], ["O", 0.5417, 0.3923, 0.6884], ["O", 0.3232, 0.1683, 0.9602], ["O", 0.3557, 0.4362, 0.7182], ["Sc", 0.825, 0.8406, 0.6641], ["O", 0.6599, 0.0099, 0.9115], ["Sc", 0.8315, 0.5032, 0.9355], ["O", 0.4804, 0.9903, 0.9594], ["O", 0.5382, 0.3404, 0.7474], ["O", 0.8274, 0.688, 0.6395], ["Sc", 0.6477, 0.1814, 0.9001], ["Sc", 0.5793, 0.5087, 0.7235], ["O", 0.1575, 0.46, 0.6867], ["Sc", 0.4019, 0.1408, 0.7599], ["Sc", 0.5749, 0.0121, 0.7909], ["Sc", 0.8189, 0.6635, 0.8186], ["O", 0.2859, 0.0515, 0.7237], ["O", 0.1204, 0.7898, 0.7473], ["Sc", 0.7202, 0.3953, 0.7667], ["O", 0.8424, 0.7121, 0.8608], ["Sc", 0.1026, 0.0874, 0.7215], ["O", 0.6627, 0.3525, 0.9609], ["O", 0.8627, 0.2552, 0.6926], ["Sc", 0.8083, 0.086, 0.7171], ["Sc", 0.4269, 0.2876, 0.874], ["O", 0.985, 0.7971, 0.7965], ["Sc", 0.1675, 0.9992, 0.6592], ["Sc", 0.4971, 0.3349, 0.9396], ["Sc", 0.4997, 0.8518, 0.933], ["Sc", 0.9887, 0.3296, 0.933], ["Sc", 0.9946, 0.4168, 0.7202], ["O", 0.6622, 0.5158, 0.9154], ["O", 0.2974, 0.5633, 0.8447], ["O", 0.0264, 0.2301, 0.7372], ["Si", 0.1333, 0.8199, 0.783], ["O", 0.822, 0.6532, 0.9627], ["O", 0.5145, 0.4863, 0.6394], ["O", 0.3382, 0.3494, 0.9118], ["O", 0.4785, 0.7682, 0.7882], ["Si", 0.2102, 0.886, 0.7186], ["O", 0.9069, 0.0198, 0.7982], ["Sc", 0.6655, 0.641, 0.8838], ["O", 0.0082, 0.5056, 0.6395], ["O", 0.2878, 0.2476, 0.844], ["O", 0.6725, 0.7002, 0.8001], ["O", 0.1625, 0.3316, 0.9606], ["O", 0.7326, 0.0095, 0.7581], ["O", 0.8489, 0.1733, 0.9599], ["O", 0.422, 0.6841, 0.6986], ["O", 0.4964, 0.4943, 0.864], ["O", 0.8033, 0.8127, 0.9124], ["O", 0.6904, 0.3387, 0.6411], ["O", 0.328, 0.6949, 0.6418], ["Sc", 0.3632, 0.3279, 0.664], ["O", 0.4974, 0.5038, 0.9628], ["Sc", 0.0347, 0.2331, 0.6659], ["Sc", 0.3185, 0.9933, 0.9349], ["O", 0.1798, 0.7244, 0.7998], ["O", 0.4705, 0.1807, 0.9124], ["O", 0.3012, 0.827, 0.7041], ["O", 0.1798, 0.1776, 0.6836], ["O", 0.7771, 0.5773, 0.7473], ["Sc", 0.3431, 0.7465, 0.8204], ["Sc", 0.1491, 0.1537, 0.9331], ["Sc", 0.9157, 0.6905, 0.7183], ["O", 0.154, 0.9963, 0.9107], ["O", 0.5892, 0.6938, 0.7484], ["O", 0.4016, 0.4968, 0.7866], ["O", 0.1184, 0.2982, 0.7959], ["O", 0.6619, 0.8424, 0.9606], ["O", 0.3359, 0.1607, 0.6409], ["Sc", 0.3266, 0.4996, 0.9433], ["O", 0.1893, 0.5053, 0.914], ["O", 0.6142, 0.971, 0.6986], ["Sc", 0.9043, 0.1971, 0.7816], ["O", 0.7549, 0.6698, 0.6937], ["Sc", 0.225, 0.3684, 0.7571], ["Sc", 0.7122, 0.187, 0.6593], ["Sc", 0.5008, 0.8329, 0.6627], ["O", 0.2351, 0.988, 0.7875], ["O", 0.8614, 0.3369, 0.7551], ["O", 0.9797, 0.9431, 0.7507], ["O", 0.0005, 0.9905, 0.6407]]}, "structure_after_r2scan": {"lattice_angstrom": [[9.567, 5.524, 0.0], [-9.567, 5.524, 0.0], [0.0, 0.0, 46.702]], "sites_fractional": [["Ga", 0.0018, 0.5002, 0.6011], ["Ga", 0.1692, 0.8307, 0.6015], ["Ga", 0.0027, 0.9991, 0.6004], ["Ga", 0.1723, 0.3339, 0.6014], ["Ga", 0.332, 0.6682, 0.6025], ["Ga", 0.3378, 0.1665, 0.6008], ["Ga", 0.5032, 0.5005, 0.6005], ["Ga", 0.667, 0.8312, 0.6018], ["Ga", 0.5064, 0.0019, 0.6029], ["Ga", 0.6718, 0.3345, 0.6007], ["Ga", 0.8377, 0.671, 0.6002], ["Ga", 0.8416, 0.1675, 0.5998], ["N", 0.1685, 0.6667, 0.5868], ["N", 0.3388, 0.9991, 0.5882], ["N", 0.1699, 0.1655, 0.587], ["N", 0.3368, 0.5035, 0.588], ["N", 0.502, 0.8338, 0.5883], ["N", 0.5036, 0.3323, 0.587], ["N", 0.6682, 0.6679, 0.5868], ["N", 0.8345, 0.9968, 0.5874], ["N", 0.6721, 0.1674, 0.5876], ["N", 0.8356, 0.5023, 0.5871], ["N", 0.0053, 0.8348, 0.5867], ["N", 0.0062, 0.3352, 0.587], ["Ga", 0.1671, 0.6669, 0.5455], ["Ga", 0.3342, 0.9996, 0.546], ["Ga", 0.167, 0.1666, 0.5454], ["Ga", 0.3336, 0.501, 0.5459], ["Ga", 0.5, 0.8333, 0.5461], ["Ga", 0.5005, 0.3331, 0.5453], ["Ga", 0.6668, 0.6671, 0.5453], ["Ga", 0.8332, 0.999, 0.5454], ["Ga", 0.6668, 0.1665, 0.5456], ["Ga", 0.8338, 0.5004, 0.5454], ["Ga", 0.001, 0.8335, 0.5452], ["Ga", 0.0013, 0.3341, 0.5454], ["N", 0.0, 0.5, 0.5315], ["N", 0.1667, 0.8333, 0.5315], ["N", 0.0, 0.0, 0.5315], ["N", 0.1667, 0.3333, 0.5315], ["N", 0.3333, 0.6667, 0.5315], ["N", 0.3333, 0.1667, 0.5315], ["N", 0.5, 0.5, 0.5315], ["N", 0.6667, 0.8333, 0.5315], ["N", 0.5, 0.0, 0.5315], ["N", 0.6667, 0.3333, 0.5315], ["N", 0.8333, 0.6667, 0.5315], ["N", 0.8333, 0.1667, 0.5315], ["Ga", 0.0, 0.5, 0.4896], ["Ga", 0.1667, 0.8333, 0.4896], ["Ga", 0.0, 0.0, 0.4896], ["Ga", 0.1667, 0.3333, 0.4896], ["Ga", 0.3333, 0.6667, 0.4896], ["Ga", 0.3333, 0.1667, 0.4896], ["Ga", 0.5, 0.5, 0.4896], ["Ga", 0.6667, 0.8333, 0.4896], ["Ga", 0.5, 0.0, 0.4896], ["Ga", 0.6667, 0.3333, 0.4896], ["Ga", 0.8333, 0.6667, 0.4896], ["Ga", 0.8333, 0.1667, 0.4896], ["N", 0.1667, 0.6667, 0.4759], ["N", 0.3333, 1.0, 0.4759], ["N", 0.1667, 0.1667, 0.4759], ["N", 0.3333, 0.5, 0.4759], ["N", 0.5, 0.8333, 0.4759], ["N", 0.5, 0.3333, 0.4759], ["N", 0.6667, 0.6667, 0.4759], ["N", 0.8333, 1.0, 0.4759], ["N", 0.6667, 0.1667, 0.4759], ["N", 0.8333, 0.5, 0.4759], ["N", 0.0, 0.8333, 0.4759], ["N", 1.0, 0.3333, 0.4759], ["Ga", 0.1667, 0.6667, 0.4339], ["Ga", 0.3333, 1.0, 0.4339], ["Ga", 0.1667, 0.1667, 0.4339], ["Ga", 0.3333, 0.5, 0.4339], ["Ga", 0.5, 0.8333, 0.4339], ["Ga", 0.5, 0.3333, 0.4339], ["Ga", 0.6667, 0.6667, 0.4339], ["Ga", 0.8333, 1.0, 0.4339], ["Ga", 0.6667, 0.1667, 0.4339], ["Ga", 0.8333, 0.5, 0.4339], ["Ga", 0.0, 0.8333, 0.4339], ["Ga", 1.0, 0.3333, 0.4339], ["N", 0.0, 0.5, 0.4202], ["N", 0.1667, 0.8333, 0.4202], ["N", 0.0, 0.0, 0.4202], ["N", 0.1667, 0.3333, 0.4202], ["N", 0.3333, 0.6667, 0.4202], ["N", 0.3333, 0.1667, 0.4202], ["N", 0.5, 0.5, 0.4202], ["N", 0.6667, 0.8333, 0.4202], ["N", 0.5, 0.0, 0.4202], ["N", 0.6667, 0.3333, 0.4202], ["N", 0.8333, 0.6667, 0.4202], ["N", 0.8333, 0.1667, 0.4202], ["Ga", 0.0, 0.5, 0.3783], ["Ga", 0.1667, 0.8333, 0.3783], ["Ga", 0.0, 0.0, 0.3783], ["Ga", 0.1667, 0.3333, 0.3783], ["Ga", 0.3333, 0.6667, 0.3783], ["Ga", 0.3333, 0.1667, 0.3783], ["Ga", 0.5, 0.5, 0.3783], ["Ga", 0.6667, 0.8333, 0.3783], ["Ga", 0.5, 0.0, 0.3783], ["Ga", 0.6667, 0.3333, 0.3783], ["Ga", 0.8333, 0.6667, 0.3783], ["Ga", 0.8333, 0.1667, 0.3783], ["N", 0.1667, 0.6667, 0.3646], ["N", 0.3333, 1.0, 0.3646], ["N", 0.1667, 0.1667, 0.3646], ["N", 0.3333, 0.5, 0.3646], ["N", 0.5, 0.8333, 0.3646], ["N", 0.5, 0.3333, 0.3646], ["N", 0.6667, 0.6667, 0.3646], ["N", 0.8333, 1.0, 0.3646], ["N", 0.6667, 0.1667, 0.3646], ["N", 0.8333, 0.5, 0.3646], ["N", 0.0, 0.8333, 0.3646], ["N", 1.0, 0.3333, 0.3646], ["H", 0.3333, 1.0, 0.3428], ["H", 0.1667, 0.1667, 0.3428], ["H", 0.3333, 0.5, 0.3428], ["H", 0.5, 0.8333, 0.3428], ["H", 0.6667, 0.6667, 0.3428], ["H", 0.6667, 0.1667, 0.3428], ["H", 0.8333, 0.5, 0.3428], ["H", 0.0, 0.8333, 0.3428], ["H", 1.0, 0.3333, 0.3428], ["Ga", 0.9952, 0.4978, 0.9992], ["Ga", 0.162, 0.8315, 0.9991], ["Ga", 0.9926, 0.9973, 0.9981], ["Ga", 0.1576, 0.3275, 0.0006], ["Ga", 0.3286, 0.6682, 0.0004], ["Ga", 0.3249, 0.1629, 1.0], ["Ga", 0.495, 0.4975, 0.0024], ["Ga", 0.6611, 0.8356, 0.0006], ["Ga", 0.4935, 0.9998, 0.9981], ["Ga", 0.6619, 0.3318, 0.9993], ["Ga", 0.8311, 0.6647, 0.0008], ["Ga", 0.8287, 0.1652, 0.9987], ["N", 0.1609, 0.6643, 0.0135], ["N", 0.3282, 0.9989, 0.0134], ["N", 0.1596, 0.1629, 0.0136], ["N", 0.3266, 0.4982, 0.0134], ["N", 0.4948, 0.8342, 0.0135], ["N", 0.4939, 0.3296, 0.0137], ["N", 0.6626, 0.6673, 0.0136], ["N", 0.8287, 0.9993, 0.0135], ["N", 0.6616, 0.1649, 0.0125], ["N", 0.8296, 0.497, 0.0137], ["N", 0.9965, 0.8334, 0.0131], ["N", 0.9943, 0.332, 0.0135], ["Ga", 0.1655, 0.6664, 0.0553], ["Ga", 0.333, 0.9998, 0.0552], ["Ga", 0.1656, 0.1658, 0.0554], ["Ga", 0.3319, 0.4998, 0.0556], ["Ga", 0.4994, 0.834, 0.0554], ["Ga", 0.4993, 0.3321, 0.0556], ["Ga", 0.6667, 0.6675, 0.0557], ["Ga", 0.8334, 0.0004, 0.0553], ["Ga", 0.666, 0.1661, 0.0548], ["Ga", 0.8331, 0.4993, 0.0555], ["Ga", 0.0001, 0.8341, 0.0551], ["Ga", 0.9989, 0.3332, 0.0553], ["N", 0.0, 0.5, 0.0693], ["N", 0.1667, 0.8333, 0.0693], ["N", 0.0, 0.0, 0.0693], ["N", 0.1667, 0.3333, 0.0693], ["N", 0.3333, 0.6667, 0.0693], ["N", 0.3333, 0.1667, 0.0693], ["N", 0.5, 0.5, 0.0693], ["N", 0.6667, 0.8333, 0.0693], ["N", 0.5, 0.0, 0.0693], ["N", 0.6667, 0.3333, 0.0693], ["N", 0.8333, 0.6667, 0.0693], ["N", 0.8333, 0.1667, 0.0693], ["Ga", 0.0, 0.5, 0.1112], ["Ga", 0.1667, 0.8333, 0.1112], ["Ga", 0.0, 0.0, 0.1112], ["Ga", 0.1667, 0.3333, 0.1112], ["Ga", 0.3333, 0.6667, 0.1112], ["Ga", 0.3333, 0.1667, 0.1112], ["Ga", 0.5, 0.5, 0.1112], ["Ga", 0.6667, 0.8333, 0.1112], ["Ga", 0.5, 0.0, 0.1112], ["Ga", 0.6667, 0.3333, 0.1112], ["Ga", 0.8333, 0.6667, 0.1112], ["Ga", 0.8333, 0.1667, 0.1112], ["N", 0.1667, 0.6667, 0.1249], ["N", 0.3333, 1.0, 0.1249], ["N", 0.1667, 0.1667, 0.1249], ["N", 0.3333, 0.5, 0.1249], ["N", 0.5, 0.8333, 0.1249], ["N", 0.5, 0.3333, 0.1249], ["N", 0.6667, 0.6667, 0.1249], ["N", 0.8333, 1.0, 0.1249], ["N", 0.6667, 0.1667, 0.1249], ["N", 0.8333, 0.5, 0.1249], ["N", 0.0, 0.8333, 0.1249], ["N", 1.0, 0.3333, 0.1249], ["Ga", 0.1667, 0.6667, 0.1668], ["Ga", 0.3333, 1.0, 0.1668], ["Ga", 0.1667, 0.1667, 0.1668], ["Ga", 0.3333, 0.5, 0.1668], ["Ga", 0.5, 0.8333, 0.1668], ["Ga", 0.5, 0.3333, 0.1668], ["Ga", 0.6667, 0.6667, 0.1668], ["Ga", 0.8333, 1.0, 0.1668], ["Ga", 0.6667, 0.1667, 0.1668], ["Ga", 0.8333, 0.5, 0.1668], ["Ga", 0.0, 0.8333, 0.1668], ["Ga", 1.0, 0.3333, 0.1668], ["N", 0.0, 0.5, 0.1805], ["N", 0.1667, 0.8333, 0.1805], ["N", 0.0, 0.0, 0.1805], ["N", 0.1667, 0.3333, 0.1805], ["N", 0.3333, 0.6667, 0.1805], ["N", 0.3333, 0.1667, 0.1805], ["N", 0.5, 0.5, 0.1805], ["N", 0.6667, 0.8333, 0.1805], ["N", 0.5, 0.0, 0.1805], ["N", 0.6667, 0.3333, 0.1805], ["N", 0.8333, 0.6667, 0.1805], ["N", 0.8333, 0.1667, 0.1805], ["Ga", 0.0, 0.5, 0.2224], ["Ga", 0.1667, 0.8333, 0.2224], ["Ga", 0.0, 0.0, 0.2224], ["Ga", 0.1667, 0.3333, 0.2224], ["Ga", 0.3333, 0.6667, 0.2224], ["Ga", 0.3333, 0.1667, 0.2224], ["Ga", 0.5, 0.5, 0.2224], ["Ga", 0.6667, 0.8333, 0.2224], ["Ga", 0.5, 0.0, 0.2224], ["Ga", 0.6667, 0.3333, 0.2224], ["Ga", 0.8333, 0.6667, 0.2224], ["Ga", 0.8333, 0.1667, 0.2224], ["N", 0.1667, 0.6667, 0.2362], ["N", 0.3333, 1.0, 0.2362], ["N", 0.1667, 0.1667, 0.2362], ["N", 0.3333, 0.5, 0.2362], ["N", 0.5, 0.8333, 0.2362], ["N", 0.5, 0.3333, 0.2362], ["N", 0.6667, 0.6667, 0.2362], ["N", 0.8333, 1.0, 0.2362], ["N", 0.6667, 0.1667, 0.2362], ["N", 0.8333, 0.5, 0.2362], ["N", 0.0, 0.8333, 0.2362], ["N", 1.0, 0.3333, 0.2362], ["H", 0.3333, 1.0, 0.258], ["H", 0.1667, 0.1667, 0.258], ["H", 0.3333, 0.5, 0.258], ["H", 0.5, 0.8333, 0.258], ["H", 0.6667, 0.6667, 0.258], ["H", 0.6667, 0.1667, 0.258], ["H", 0.8333, 0.5, 0.258], ["H", 0.0, 0.8333, 0.258], ["H", 1.0, 0.3333, 0.258], ["O", 0.163, 0.829, 0.6413], ["Si", 0.2868, 0.522, 0.7084], ["O", 0.9846, 0.6572, 0.9125], ["O", 0.2389, 0.1876, 0.7615], ["O", 0.9899, 0.4945, 0.9587], ["O", 0.5817, 0.2419, 0.863], ["Sc", 0.1351, 0.6498, 0.6643], ["O", 0.3269, 0.6649, 0.9601], ["O", 0.4742, 0.9342, 0.8254], ["O", 0.9823, 0.0068, 0.959], ["Sc", 0.1455, 0.1037, 0.7993], ["O", 0.7589, 0.4529, 0.8094], ["Sc", 0.9668, 0.8105, 0.8971], ["O", 0.8166, 0.3318, 0.9124], ["O", 0.0865, 0.8611, 0.6959], ["Sc", 0.8251, 0.8693, 0.7715], ["Sc", 0.6842, 0.5056, 0.6596], ["O", 0.6603, 0.826, 0.6427], ["Sc", 0.3265, 0.5135, 0.8843], ["Sc", 0.6732, 0.2579, 0.8251], ["Sc", 0.1533, 0.6679, 0.9336], ["O", 0.4604, 0.9704, 0.7544], ["O", 0.7726, 0.163, 0.8111], ["O", 0.2095, 0.5274, 0.7385], ["O", 0.3187, 0.8291, 0.9138], ["O", 0.8609, 0.1735, 0.6394], ["O", 0.1884, 0.3184, 0.6401], ["O", 0.9871, 0.5759, 0.7022], ["O", 0.9074, 0.0169, 0.6926], ["Sc", 0.4696, 0.83, 0.7292], ["O", 0.4856, 0.6461, 0.9101], ["O", 0.1677, 0.824, 0.9601], ["O", 0.5445, 0.0124, 0.6427], ["O", 0.9836, 0.161, 0.9133], ["Si", 0.5372, 0.6554, 0.7799], ["O", 0.5634, 0.1881, 0.7902], ["Sc", 0.8178, 0.0048, 0.9337], ["Sc", 0.3121, 0.4093, 0.823], ["Sc", 0.666, 0.6695, 0.9434], ["O", 0.5404, 0.3867, 0.6882], ["O", 0.314, 0.1614, 0.9596], ["O", 0.3515, 0.4234, 0.7184], ["Sc", 0.8227, 0.837, 0.6643], ["O", 0.6491, 0.0023, 0.9114], ["Sc", 0.8209, 0.495, 0.9351], ["O", 0.4707, 0.9848, 0.959], ["O", 0.538, 0.3237, 0.7464], ["O", 0.8248, 0.6863, 0.6391], ["Sc", 0.6363, 0.1724, 0.8998], ["Sc", 0.5788, 0.4982, 0.7237], ["O", 0.1502, 0.4439, 0.6875], ["Sc", 0.4025, 0.1282, 0.7598], ["Sc", 0.5839, 0.0037, 0.7896], ["Sc", 0.8138, 0.6466, 0.8183], ["O", 0.2837, 0.0421, 0.7241], ["O", 0.124, 0.7852, 0.7474], ["Sc", 0.7202, 0.3832, 0.7663], ["O", 0.8279, 0.698, 0.8607], ["Sc", 0.1029, 0.0809, 0.7239], ["O", 0.6511, 0.3442, 0.9601], ["O", 0.8565, 0.2452, 0.6939], ["Sc", 0.8053, 0.0745, 0.7183], ["Sc", 0.411, 0.2624, 0.8717], ["O", 0.9702, 0.7777, 0.794], ["Sc", 0.167, 0.9968, 0.6596], ["Sc", 0.486, 0.3269, 0.9386], ["Sc", 0.4888, 0.8456, 0.9332], ["Sc", 0.9776, 0.322, 0.9327], ["Sc", 0.9924, 0.4152, 0.7199], ["O", 0.6503, 0.5052, 0.9144], ["O", 0.3013, 0.5641, 0.8445], ["O", 0.0303, 0.2195, 0.7392], ["Si", 0.1268, 0.8134, 0.7828], ["O", 0.8118, 0.6466, 0.9618], ["O", 0.511, 0.4812, 0.6394], ["O", 0.3229, 0.3384, 0.9108], ["O", 0.4766, 0.7597, 0.7869], ["Si", 0.2107, 0.8771, 0.7183], ["O", 0.9466, 0.0297, 0.7967], ["Sc", 0.6487, 0.6253, 0.8826], ["O", 0.0088, 0.512, 0.6396], ["O", 0.2815, 0.2207, 0.8368], ["O", 0.6772, 0.6979, 0.7999], ["O", 0.1531, 0.3249, 0.9603], ["O", 0.7489, 0.0057, 0.7609], ["O", 0.8397, 0.1664, 0.9596], ["O", 0.4162, 0.6686, 0.6976], ["O", 0.4731, 0.4687, 0.8619], ["O", 0.788, 0.8011, 0.911], ["O", 0.6909, 0.3372, 0.6409], ["O", 0.3262, 0.6952, 0.6419], ["Sc", 0.3591, 0.323, 0.6646], ["O", 0.4875, 0.4963, 0.9619], ["Sc", 0.0275, 0.2157, 0.6668], ["Sc", 0.3062, 0.9854, 0.9344], ["O", 0.1745, 0.7192, 0.8], ["O", 0.4567, 0.1717, 0.911], ["O", 0.3033, 0.8189, 0.7039], ["O", 0.1792, 0.1673, 0.685], ["O", 0.7719, 0.563, 0.7469], ["Sc", 0.3425, 0.7441, 0.8193], ["Sc", 0.1383, 0.146, 0.9326], ["Sc", 0.913, 0.6959, 0.7198], ["O", 0.1419, 0.9884, 0.9096], ["O", 0.5906, 0.6878, 0.7472], ["O", 0.4144, 0.4939, 0.7859], ["O", 0.1384, 0.3079, 0.7979], ["O", 0.6526, 0.8349, 0.96], ["O", 0.3337, 0.1581, 0.6407], ["Sc", 0.316, 0.4915, 0.9431], ["O", 0.1774, 0.4975, 0.9137], ["O", 0.6121, 0.951, 0.7005], ["Sc", 0.9155, 0.1933, 0.7817], ["O", 0.7529, 0.6649, 0.6934], ["Sc", 0.229, 0.364, 0.7576], ["Sc", 0.7132, 0.1875, 0.6599], ["Sc", 0.4994, 0.8286, 0.6633], ["O", 0.2294, 0.98, 0.7888], ["O", 0.8641, 0.3271, 0.7554], ["O", 0.9543, 0.9006, 0.7417], ["O", 0.9996, 0.9894, 0.6407]]}, "definitions": "The barrier for holes is the channel's valence edge less the insulator's, and that for electrons is the insulator's conduction edge less the channel's. By our own rule, the glass's valence edge passes over one filled level for every 20 anions, which in oxides usually puts it 0.2 to 0.7 eV under the highest, and with nitrogen can put it further. Its conduction edge passes over up to as many empty levels that are spread over fewer than ten atoms.", "notes_on_the_results": {"known_limit": "Against 12 measured cases on GaN and SiC, ten of this method's conduction edges were within about 0.8 eV, as often high as low. MgO's was about 3 eV too low, and that of an oxide of Al and Ti 1.5 eV too high. So a change in the barrier for electrons between insulators was no better than predicting none. "}, "run_times": ["r²SCAN and HSE06 on the channel's crystal (4 atoms): 11 s on 16 vCPUs (Intel Xeon).", "melt, quench and vibrations of the glass with PET-MAD, 6 runs (107 atoms): 1,843 to 2,151 s each on 4 vCPUs (AMD EPYC).", "r²SCAN relaxation of the glass in the DFT code, 6 runs (107 atoms): 164 to 900 s each on 16 vCPUs (AMD EPYC, Intel Xeon).", "levels of the glass in the DFT code, once with HSE06 and twice with dielectric-dependent PBE0, 6 runs (107 atoms): 231 to 603 s each on 16 vCPUs (AMD EPYC, Intel Xeon).", "melt and quench of the insulator on the channel with PET-MAD, 10 runs (289 atoms): 643 to 1,403 s each on 16 vCPUs (AMD EPYC, Intel Xeon).", "r²SCAN relaxation of the stack in the DFT code, 10 runs (379 atoms): 439 to 1,582 s each on 16 vCPUs (AMD EPYC, Intel Xeon)."]}